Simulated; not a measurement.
{"formula": "NiSbTe", "space_group": "Pmn2_1", "property": "surface energy and work function", "of": {"face": "(0 1 1)", "terminations": ["half a plane of Te, with Sb at 0.69 Å beneath it as cut", "half a plane of Te, with Sb at 1.14 Å beneath it as cut"]}, "method": {"name": "r²SCAN on a slab", "program": "dft", "known_error": "In our r²SCAN tests, work functions were 0.2 eV too low on average and up to 0.7 (37 faces of 16 crystals), and five elements' mean surface energies within 21% of measurement; compounds' are untested."}, "notes": ["The slab has no spin, so any moment that Ni would take up at the face is left out.", "The surface stress is rough: in our test on one face of a metal, it went from 0.8 to 1.9 N/m with the mesh and the thickness.", "The cut leaves half of one plane on each side, and a face that ends in a whole plane can have very different values.", "The cut breaks 4.6 Ni–Te (2.58 to 2.62 Å), 4.6 Sb–Te (2.92 Å) and 3.1 Ni–Sb (2.58 Å) bonds per nm², for the two new faces together.", "The slab's two sides differ, so its energy and stress are their means, and any pair of numbers is in the order of the terminations.", "The slab is bare and stoichiometric. A learned potential (PET-OMat) chose its cut and starting positions, from which r²SCAN relaxed it, with its middle held. A reconstruction may have been missed, and no other thickness was tried.", "The values leave out spin–orbit coupling."], "structure": {"cell": {"a": 3.943, "b": 5.297, "c": 6.327}, "sites": [["Ni", "2a", 0, 0.2482, 0], ["Sb", "2a", 0, 0.0239, 0.3614], ["Te", "2a", 0, 0.4684, 0.6355]], "relaxed_in": "r²SCAN", "starting_structure": "a calculated one from the Alexandria database", "slab": {"atoms": 48, "thickness_A": 16.2, "surface_cell": {"a": 7.89, "b": 8.25, "gamma": 90.0}}}, "values": {"mean_surface_energy_J_per_m2": 0.54, "work_function_eV": [4.78, 4.78], "mean_tensile_surface_stress_averaged_over_directions_N_per_m": 1.5, "outer_atoms_move_out_from_slab_middle_A": [{"Te": -0.19}, {"Te": -0.1}]}, "ground_state": {"method": "r²SCAN", "program": "dft", "energy_above_hull_meV_per_atom": 23, "magnetic_order": "none"}, "notes_on_the_results": {"notes": ["Another cut of this face gives 0.56 J/m², as the mean of its two sides."]}, "run_times": {"this_property": ["The learned potential PET-OMat, first guess at the structure, which DFT may not use (6 atoms): 8 s on 4 vCPUs (AMD EPYC).", "The learned potential PET-OMat, screening and relaxations of candidate slabs, 3 runs (at most 112 atoms): from 27 s (1 face) to 3.5 min (14 faces) on 16 vCPUs (AMD EPYC), summing to 4.8 min.", "r²SCAN relaxation in a fixed cell, 4 runs (cell with vacuum, 5 steps): from 43 s (12 atoms, 70 k-points) to 2.1 min (48 atoms, 25 k-points) on 16 vCPUs (Intel Xeon), summing to 6.4 min.", "r²SCAN single point, 8 runs: from 22 s (6 atoms, 1,638 k-points) to 3.0 min (48 atoms, 49 k-points, cell with vacuum) on 16 vCPUs, summing to 7.8 min.", "Together these used 5.1 vCPU-hours.", "These runs were for 4 cuts of its faces together."]}}